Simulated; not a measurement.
{"formula": "CsRhUS3", "space_group": "Cmcm", "property": "orbital make-up of the electronic states", "method": {"name": "r²SCAN+rVV10, with Löwdin's projections of the states", "program": "our DFT code", "known_error": "In our tests on 61 crystals, our DFT code and VASP agreed within 0.05 eV on a centre and 1 point on a share nine times in ten, but another choice of orbitals often changes a share by 10 to 60% of itself, and typically moves a centre by 0.1 eV, or by 0.3 for an early metal's d and 0.7 for a metal's p."}, "notes": ["Our DFT code projects the states on free atoms' orbitals, made orthogonal by Löwdin's method, and our own script averages over energy, so counts and shares are approximate.", "A shell's centre is the mean energy of the middle 80% of its filled states, over all its element's atoms, and its marks are the means around their 10% and 90% points. Its count includes its share of the bonds, so a formally empty shell has one too.", "Energies are from the Fermi level, and states are counted down to −12 eV, or −17 for Cs 5p, U 6d and S 3p. A shell may have gaps between its marks, so its centre is a mean and needn't be a level. Weight in a distant band can pull a mark far out, and the centre too.", "In reality the 5f states of U are much changed by spin–orbit coupling and by correlation, which are left out, so their figures are only a rough guide.", "Densities of states are of both spins, and are converged to about 5%, except beside narrow peaks and in dips. Those at the Fermi level are averaged over about 0.1 eV, so beside a steep edge they take in its tail.", "The empty d shell of Cs isn't projected on, though those of Ca, Sr and Ba are. So the other atoms' figures take in part of that weight, and can read up to about a fifth higher than they would beside one of those three.", "The rest of the states lies in shells that aren't named, such as most elements' outer s, or in no orbital, as between the atoms. Most metals' empty p shells aren't projected on, so their neighbours' counts and shares take in part of that weight.", "The d shell of U is wide enough to take in part of the neighbours' states, so its weight in the filled states and at the Fermi level can be too high.", "These states are calculated without spin–orbit coupling, which would split Cs 5p.", "The remaining notes are on the crystal's structure and ground state.", "A partly filled 5f shell has several states in r²SCAN, and a calculation can end in one that is up to 0.1 eV per atom above the lowest, with another gap and another ranking of the magnetic orders.", "The ground state's moments on uranium are the spins alone, without the orbital moments that spin–orbit coupling brings. The real moments on uranium, and their order, may be quite different, or they may vanish.", "r²SCAN puts the filled 5f levels of uranium too high and the empty ones too low, which can close a gap.", "r²SCAN+rVV10 can give a metal moments that are too large, or that the real one lacks, and can choose the wrong order."], "values": {"filled_shells": {"Cs 5p": {"electrons_per_atom": 6.0, "centre_eV": -8.88, "lower_mark_eV": -9.5, "upper_mark_eV": -8.1}, "Rh 4d": {"electrons_per_atom": 8.1, "centre_eV": -2.45, "lower_mark_eV": -5.0, "upper_mark_eV": -0.5}, "U 6d": {"electrons_per_atom": 2.8, "centre_eV": null, "lower_mark_eV": null, "upper_mark_eV": -1.0}, "U 5f": {"electrons_per_atom": 2.9, "centre_eV": -1.02, "lower_mark_eV": -3.4, "upper_mark_eV": -0.2}, "S 3p": {"electrons_per_atom": 4.4, "centre_eV": -3.61, "lower_mark_eV": -5.4, "upper_mark_eV": -1.3}}, "states_at_the_fermi_level_per_eV_per_atom": 0.37, "mean_states_per_eV_per_atom_in_ranges_from_the_fermi_level": {"−1.5 to 0 eV": 0.77, "−0.3 to 0 eV": 0.54, "0 to 0.3 eV": 0.3, "0 to 1.5 eV": 0.85}, "shares_at_the_fermi_level_percent": {"U 5f": 54, "Rh 4d": 29, "S 3p": 11, "U 6d": 4, "the rest": 2}, "states_at_the_fermi_level_per_eV_per_atom_of_its_element": {"Rh 4d": 0.63, "U 6d": 0.079, "U 5f": 1.19, "S 3p": 0.081}}, "structure": {"cell": {"a": 3.744, "b": 15.551, "c": 10.218}, "sites": [["Cs", "4c", 0, 0.2604, 0.25], ["Rh", "4c", 0, 0.5359, 0.25], ["U", "4a", 0, 0, 0], ["S", "4c", 0, 0.9487, 0.25], ["S", "8f", 0, 0.3805, 0.5511]], "relaxed_in": "r²SCAN+rVV10", "starting_structure": "a calculated one from the Open Quantum Materials Database"}, "ground_state": {"method": "r²SCAN+rVV10", "program": "our DFT code", "energy_above_hull_meV_per_atom": 14, "magnetic_order": "antiferromagnetic"}, "notes_on_the_results": {"notes": ["Part of U 6d lies far down, among the s bands, which pull its lower mark down to −13.2 eV, and can pull its centre too, which comes out at −4.66 eV, so neither is given as a value.", "Within 1.5 eV of the Fermi level the density of states, per eV and atom and averaged over about 0.1 eV, is highest (1.71) at the upper end of that range. Within 1.5 eV of the Fermi level it is lowest (0.24) at +0.10 eV."]}, "run_times": {"this_property": ["Our DFT code, r²SCAN+rVV10 single point with density of states (24 atoms, 120 k-points, 630-point k-mesh for the density of states, spin-polarised): 2.5 min on 16 vCPUs (AMD EPYC)."]}}